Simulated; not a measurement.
{"property": "core-level binding energies and their shifts (XPS)", "surface": "bare Pt(111)", "species": "What this step leaves on the surface.", "step": "Dissociative adsorption, on bare Pt(111): AlCl₃ monomer dissociates at its bond to Cl", "equation": "AlCl₃ → AlCl₂* + Cl*", "notation": "A star marks what is bound to the surface. AlCl₃ arrives as a monomer. Such compounds can form dimers or chains, and the energies leave out what it takes to part those.", "molecules": ["AlCl₃, aluminium trichloride"], "structure_from": "r²SCAN+rVV10 in our DFT code relaxed it, after a search with a learned potential. In that functional the step's energy is -2.14 eV, where a negative one is downhill. That doesn't show that the step occurs, and the product may have lower forms.", "series": ["Core levels after a step on several surfaces: AlCl₃ monomer dissociates at its bond to Cl, changing the surface", "Core levels after a step on bare Pt(111): MCl₃ dissociates at its bond to Cl, changing the central atom M", "Core levels after a step on bare Pt(111): AlL₃ dissociates at its bond to L, changing the ligand L"], "slab": "The slab was cut from the bulk crystal, with 4 atomic layers. The lowest 2 are held at the bulk's places. Here its cell has 64 Pt, Al and 3 Cl in all, on 1.07 nm², which makes 0.94 of the added species per nm².", "definition": "A binding energy is the energy that takes one electron out of that atom's core shell, with the other electrons relaxed and the nuclei held, as in the main line of an X-ray photoelectron spectrum (XPS). It counts from the Fermi level. For a shift from a gas, the clean face's work function is added. A shift is this line less the other, so that a positive one is a higher binding energy. Its initial-state part is the change in the depth of the shell's Kohn–Sham level without a hole, and its final-state part is the rest, which is negative where the hole is better screened. Satellites, multiplets and vibrations are left out.", "method": "Plane-wave PAW DFT in VASP 6.6.1, in r²SCAN, RPBE and PBEsol, all on that one structure, with a cutoff of 450 eV, real-space projectors, Gaussian smearing of 0.15 eV, a Γ-centred 3×3 mesh, and the Coulomb kernel cut off across the vacuum. The PAW files are Pt, Al_GW and Cl_GW. Each energy is the difference of two self-consistent total energies, with and without the hole (ΔSCF). The hole is spherical and has no spin, and the rest of the core is frozen. The runs have no spin. The electron goes to the Fermi level. Our own classical correction, for a charge and its mirror image with the calculated dipole, takes out the repulsion of the hole's periodic images. Charges are Bader's, from critic2, and count the hole's own. They're only a rough guide to a shift, since a hole makes its atom's basin swell, and the border between two atoms of one element moves easily. So a species' gain of Bader electrons overstates what the hole draws from the slab, most of all where its atom is bonded to the surface. A bond here is a distance within about 0.4 Å of the sum of two covalent radii.", "scale": "The calculation gives only differences, so each functional is made to match one measured line of each element, which no shift depends on: Al 2p3/2 at 72.7 eV from the Fermi level in aluminium (as given by Preobrajenski et al., 2021); Cl 2p3/2 at 207.39 eV in HCl gas (as given by Beach, 1985); Pt 4f7/2 at 71.07 eV from the Fermi level in platinum (as given by NIST Technical Note 1289).", "known_errors": "Our lab check was on faces of metals, clean and with atoms or small molecules. r²SCAN missed 19 measured shifts of the substrate's own top atoms by 0.07 eV on average, or 20% of their mean size (RPBE by 0.06 eV and PBEsol by 0.06 eV), and by 0.1 at most, and had the right sign in 15 of the 15 of 0.2 eV or more. It missed 34 binding energies by 0.20 eV on average, or 0.05% (RPBE by 0.26 eV and PBEsol by 0.27 eV), and by 0.7 at most. In a change of those from one species or surface to another it missed by 0.29 eV, or 23% of the changes' mean size. That met our own marks. It had no case like this one, with such a species on this sort of substrate, so these values' errors may be larger. The scale of Al is set in a metallic crystal, and carries over to other materials less well. On such scales r²SCAN's binding energies of gases were off from measurements by -0.1 to +0.1 eV for Sn, -1.2 to -0.3 eV for Ti, -1.1 to -0.3 eV for Cr, +0.3 to +0.4 eV for Fe and +0.2 to +0.9 eV for Co (at most 0.3%), and no other element was tested. A distance between such a line and another element's has that error too, and shifts between like compounds should be surer. On the molecules by which we chose the PAW files, r²SCAN's shifts differed on average from those of all-electron PySCF, whose whole core relaxes, by 0.15 eV for Al (6%; 6 molecules; 0.09 eV in the final-state part alone), 0.09 eV for Cl (3%; 7 molecules; 0.03 eV in the final-state part alone) and 0.03 eV for Pt (2%; 3 molecules; 0.05 eV in the final-state part alone). In tests on Al, Cu or Ru, a line moved by 0.02 eV on average and 0.07 at most with the holes twice as far apart, at the same coverage (6 holes, in PBEsol); by 0.01 eV on average and 0.02 at most with a finer k-mesh (6 holes, in PBEsol); by 0.04 eV on average and 0.14 at most with a cutoff of 600 eV and exact projectors (6 holes, in r²SCAN). At the top of a tall species the holes' distance moved one by 0.11 eV. No thicker slab of a metal was tested. No shift of a surface species from a free molecule was checked against measurements, and such a one also has the error of the face's vacuum level. The lines are for this coverage, and include the field of the species in the other cells. In three PBEsol tests outside metals, a quarter of the coverage moved a line by 0.14 to 0.37 eV, or 14 to 27% of the species' change to the vacuum level. A line also depends on its structure: bonds 0.02 Å shorter moved one molecule's Hf 4f by 0.22 eV.", "doubts_on_the_structure": ["The program warned of the electronic state or energy of the lowest product (unconfirmed nonmagnetic state)."], "substrate": {"about": "Its own lines are of a hole in a supercell of 64 atoms of the bulk crystal, at the slab's calculated lattice. The scales' crystals have lattices of their own, so even a pure metal's line can differ a little from the one that sets its scale.", "binding_energy_eV": {"Pt 4f7/2": {"r²SCAN": 71.06, "RPBE": 71.06, "PBEsol": 71.06}}, "clean_face's_work_function_eV": {"r²SCAN": 5.79, "RPBE": 5.53, "PBEsol": 5.84}, "work_function_with_the_species_in_r²SCAN_eV": 5.92}, "lines": [{"line": "Al 2p3/2", "atom": "Al1", "which_is": "Al in AlCl2, bonded to 2 Cl, and to 2 Pt of the surface", "atoms_like_it_with_itself": 1, "bond_lengths_ang": {"Cl": [2.09, 2.21], "surface Pt": [2.42, 2.42]}, "height_over_the_clean_face's_outermost_heavy_atom_ang": 2.0, "binding_energy_eV": {"r²SCAN": 73.15, "RPBE": 73.14, "PBEsol": 73.08}, "shifts": [{"from": "free AlCl3's Al bonded to 3 Cl", "eV": {"r²SCAN": -3.71, "RPBE": -3.72, "PBEsol": -3.49}, "initial-state_part_in_r²SCAN_eV": -0.73, "final-state_part_in_r²SCAN_eV": -2.98}], "in_r²SCAN": {"bader_charge_without_and_with_the_hole_e": [2.25, 1.87], "species'_gain_of_bader_electrons_with_the_hole": 1.2, "correction_for_the_hole's_images_already_included_eV": -0.01}}, {"line": "Cl 2p3/2", "atom": "Cl2", "which_is": "Cl, bonded to 3 Pt of the surface", "atoms_like_it_with_itself": 1, "bond_lengths_ang": {"surface Pt": [2.43, 2.47, 2.48]}, "height_over_the_clean_face's_outermost_heavy_atom_ang": 1.7, "binding_energy_eV": {"r²SCAN": 198.44, "RPBE": 198.54, "PBEsol": 198.6}, "shifts": [{"from": "free AlCl3's Cl bonded to Al", "eV": {"r²SCAN": -2.2, "RPBE": -2.27, "PBEsol": -2.01}, "initial-state_part_in_r²SCAN_eV": 1.73, "final-state_part_in_r²SCAN_eV": -3.93}], "in_r²SCAN": {"bader_charge_without_and_with_the_hole_e": [-0.29, 0.04], "species'_gain_of_bader_electrons_with_the_hole": 0.7, "correction_for_the_hole's_images_already_included_eV": 0.0}}, {"line": "Cl 2p3/2", "atom": "Cl3", "which_is": "Cl in AlCl2, bonded to Al, and to Pt of the surface", "atoms_like_it_with_itself": 1, "bond_lengths_ang": {"Al": [2.21], "surface Pt": [2.55]}, "height_over_the_clean_face's_outermost_heavy_atom_ang": 2.6, "binding_energy_eV": {"r²SCAN": 198.08, "RPBE": 198.15, "PBEsol": 198.16}, "shifts": [{"from": "free AlCl3's Cl bonded to Al", "eV": {"r²SCAN": -2.56, "RPBE": -2.66, "PBEsol": -2.45}, "initial-state_part_in_r²SCAN_eV": 0.57, "final-state_part_in_r²SCAN_eV": -3.13}], "in_r²SCAN": {"bader_charge_without_and_with_the_hole_e": [-0.64, -0.06], "species'_gain_of_bader_electrons_with_the_hole": 0.53, "correction_for_the_hole's_images_already_included_eV": -0.03}}, {"line": "Cl 2p3/2", "atom": "Cl4", "which_is": "Cl in AlCl2, bonded to Al", "atoms_like_it_with_itself": 1, "bond_lengths_ang": {"Al": [2.09]}, "height_over_the_clean_face's_outermost_heavy_atom_ang": 3.7, "binding_energy_eV": {"r²SCAN": 198.18, "RPBE": 198.26, "PBEsol": 198.21}, "shifts": [{"from": "free AlCl3's Cl bonded to Al", "eV": {"r²SCAN": -2.47, "RPBE": -2.54, "PBEsol": -2.4}, "initial-state_part_in_r²SCAN_eV": -0.37, "final-state_part_in_r²SCAN_eV": -2.1}], "in_r²SCAN": {"bader_charge_without_and_with_the_hole_e": [-0.78, -0.03], "species'_gain_of_bader_electrons_with_the_hole": 0.48, "correction_for_the_hole's_images_already_included_eV": -0.14}}, {"line": "Pt 4f7/2", "atom": "Pt5", "which_is": "surface Pt bonded to 9 Pt, and to Cl of the species", "atoms_like_it_with_itself": 4, "bond_lengths_ang": {"Pt": "2.68 to 3.01", "species Cl": [2.48]}, "height_over_the_clean_face's_outermost_heavy_atom_ang": 0.0, "binding_energy_eV": {"r²SCAN": 70.95, "RPBE": 70.92, "PBEsol": 70.93}, "shifts": [{"from": "the substrate's own line", "eV": {"r²SCAN": -0.11, "RPBE": -0.14, "PBEsol": -0.13}, "initial-state_part_in_r²SCAN_eV": -0.23, "final-state_part_in_r²SCAN_eV": 0.12}], "in_r²SCAN": {"bader_charge_without_and_with_the_hole_e": [0.05, 0.1], "range_of_the_like_atoms'_initial-state_shifts_from_this_one_eV": [0.0, 0.05], "correction_for_the_hole's_images_already_included_eV": 0.0}}, {"line": "Pt 4f7/2", "atom": "Pt6", "which_is": "surface Pt bonded to 9 Pt, and to Al of the species", "atoms_like_it_with_itself": 2, "bond_lengths_ang": {"Pt": "2.71 to 2.87", "species Al": [2.42]}, "height_over_the_clean_face's_outermost_heavy_atom_ang": 0.1, "binding_energy_eV": {"r²SCAN": 71.16, "RPBE": 71.11, "PBEsol": 71.09}, "shifts": [{"from": "the substrate's own line", "eV": {"r²SCAN": 0.1, "RPBE": 0.05, "PBEsol": 0.02}, "initial-state_part_in_r²SCAN_eV": -0.27, "final-state_part_in_r²SCAN_eV": 0.37}], "in_r²SCAN": {"bader_charge_without_and_with_the_hole_e": [-0.48, -0.36], "correction_for_the_hole's_images_already_included_eV": 0.0}}], "agreement_of_the_functionals": {"shifts_whose_sign_they_agree_on": 5, "shifts_whose_sign_they_disagree_on": 0, "other_shifts_within_0.1_eV_of_zero_in_one_or_more": 1, "their_mean_span": "0.16 eV, or 9% of the shifts' mean size"}, "clean_face's_top_atoms'_binding_energies_in_r²SCAN_eV": ["Pt bonded to 9 Pt, 0.0 Å deep: 70.72", "Pt bonded to 12 Pt, 2.3 Å deep: 71.01"], "structure": {"about": "In Å, with z along the outward normal. The atoms with lines are numbered, and the rest of the species and the slab's nearest atoms follow.", "cell_ang": [[11.102, 0.0, 0.0], [-5.551, 9.615, 0.0], [0.0, 0.0, 21.0]], "atoms": ["Al1 0.00 0.00 0.00", "Cl2 -2.83 3.95 -0.27", "Cl3 0.06 2.13 0.58", "Cl4 0.00 -1.27 1.66", "Pt5 -2.83 2.21 -2.03", "Pt6 -1.45 -0.13 -1.94", "Pt 1.42 -0.10 -1.96", "Pt -4.30 4.79 -2.03", "Pt -1.31 4.80 -2.02", "Pt 0.02 2.32 -1.96", "Pt -2.80 0.74 -4.26", "Pt -4.21 -0.12 -2.00", "Pt -0.05 -2.45 -1.99", "Pt -2.81 -2.49 -2.00", "Pt -5.61 2.31 -2.05", "Pt -4.19 3.12 -4.31", "Pt -1.40 3.11 -4.27", "Pt -1.42 -1.68 -4.30", "Pt -0.03 0.71 -4.27"]}, "run_times": ["the ground state of a slab in VASP, in PBEsol and then RPBE and then r²SCAN (68 atoms): 1,378 s on 16 vCPUs (Intel Xeon).", "a core hole of a slab in VASP, in PBEsol and then RPBE and then r²SCAN, 6 runs (68 atoms): 1,343 to 3,207 s each on 16 vCPUs (AMD EPYC, Intel Xeon)."]}